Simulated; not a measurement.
{"formula": "La4CoAg2", "space_group": "C2/m", "property": "magnetic moments under pressure", "method": {"name": "r²SCAN, from cells of slightly less and more volume with the shape and atoms relaxed, at 0 K", "program": "dft", "known_error": "In our tests of r²SCAN on three strongly magnetic metals, the net moment's fall with pressure was within 12% of the measured one in two of them, but three times too small in YFe₂, and in 29 crystals whose d ln m/d ln V was 1 or more, another meta-GGA found no magnetic order in half, and typically differed by a factor of two in the rest."}, "notes": ["The remaining notes are on the crystal's structure and ground state.", "r²SCAN puts the magnetic metals Cr, Fe and Co too low in energy beside many of their compounds, so one that has been made can seem unstable, most of all where that element is among its competing phases.", "r²SCAN can give a metal moments that are too large, or that the real one lacks, and can choose the wrong order."], "caution": "Some of these results are doubtful; see the notes after them.", "structure": {"cell": {"a": 13.792, "b": 5.001, "c": 6.069, "beta": 104.78}, "sites": [["La", "4i", 0.134, 0, 0.7856], ["La", "4i", 0.4232, 0, 0.7275], ["Co", "2a", 0, 0, 0], ["Ag", "4i", 0.2238, 0, 0.3317]], "relaxed_in": "r²SCAN", "starting_structure": "a calculated one from the Alexandria database"}, "values": {"log_moment_slope_with_log_volume": null, "hydrostatic_bulk_modulus_GPa": null}, "ground_state": {"method": "r²SCAN", "program": "dft", "energy_above_hull_meV_per_atom": 63, "magnetic_order": "ferromagnetic"}, "notes_on_the_results": {"notes": ["Under pressure the cell's shape doesn't follow smoothly, so the numbers that follow may be far off, and don't count as results. With 2% less and more volume (steps of 0.02 in ln V), and the shape and atoms relaxed, in the same magnetic order, the pressure changes by +0.65 and −0.55 GPa, which is a bulk modulus of 29.9 GPa. Each 1% of volume changes a by 1.02%, b by −0.42% and c by 0.27%, and the angles too. The integral of the spin density's size, which is 0.33 μB per atom, changes by −1.23% when squeezed and by −0.98% when stretched. Those make no single slope, as where the spin state changes. The squeezed side alone gives a d ln m/d ln V of 0.62 and the stretched side −0.49, and neither counts as a result."]}, "run_times": {"this_property": ["r²SCAN relaxation in a fixed cell, 9 runs (7 atoms, 420 k-points, spin-polarised): from 36 s (3 steps) to 1.7 min (5 steps) on 16 vCPUs, summing to 9.1 min."]}}